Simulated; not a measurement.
{"conductor": "PtAl2 (fluorite)", "space_group": "Fm-3m (225)", "shape": "a free-standing (100) film with both faces ending in Al", "atoms_in_the_bare_cut's_repeat": "Al6Pt2", "nominal_thickness_nm_at_r²SCAN's_lattice": 0.79, "series": ["The (100) films of PtAl2 (fluorite) with both faces ending in Al", "Conductors' bare films of about 0.7 nm in thickness"], "about": "The ballistic conductance counts the channels that are open along the current, with the atoms at rest. It's the most that this perfect periodic structure could pass, with ideal contacts, and isn't a resistivity: a real line conducts far less once it's longer than a mean free path, and roughness can scatter its surface's states most.", "method": "Plane-wave PAW DFT in VASP, in r²SCAN, PBEsol, RPBE and PBEsol+SOC, at 450 eV, with the datasets Al and Pt, about 15 Å of vacuum and no dipole correction. The structure is r²SCAN's, and in PBEsol and RPBE it's scaled evenly to that method's own bulk volume, without being relaxed again. PBEsol+SOC adds spin–orbit coupling to PBEsol's converged potential, without further self-consistency. The self-consistent run, which gives the work function, has a Gaussian smearing of 0.06 eV, and k-points that span 60 Å or more. In its fixed potential we took the bands and their slopes at 474 k-points in r²SCAN, on a mesh that is 3 times as fine near the Fermi level. Our own script then continued each level linearly across its cell of that mesh, found the chemical potential at 300 K, and averaged the number of open channels over the electrons' energies. The bulk's values are calculated likewise, along the same direction. The nominal thickness is that of a layer that holds the conductor's atoms at the bulk's mean volume for an atom. The excess energy is at 0 K, over as much of the bulk crystal as its atoms make, with the rest as Al metal. That is a lower bound, as the conductor may form a richer compound before it can stand beside that element. 1 fΩ m² is 10⁻¹⁵ Ω m², and one quantum is 77.5 µS.", "structure_found_by": "It's a flat cut through the crystal. It keeps r²SCAN's bulk lattice along its plane, in the shortest repeat. PBEsol relaxed all its atoms, both as cut and from a shaken start with no symmetry. The shaken one ended no lower, to within 5 meV, so r²SCAN then relaxed the other. Longer repeats and other packings weren't searched, so it needn't be the lowest form, and a real film might reconstruct or break up. r²SCAN's relaxation has 0.1 eV of smearing, and k-points that span 40 Å or more. With those it also tried a start with parallel moments and one with mixed signs. No moment of 0.1 μB stayed that lowers the cell by 3 meV, so the final runs start with no spin.", "tests": "Our sums gave free electrons' exact conductance within 1% in one, two and three dimensions, but they can miscount at a node or a small gap, usually upwards, unless the mesh there is very fine. Several metals' bulk conductances are within about 1% of those that a second code, our DFT code, gave by another method, and CoSi's and CuAl2's within 3%. A finer mesh moved most tested bulks' by at most about 1%. In seven films, of Cu, Ru, Mo, NiAl, MoP, CoSi and NbAs, a cutoff of 600 eV, 5 Å more vacuum, denser k-points or a finer mesh for the bands moved r²SCAN's conductance by at most 1.1%, its excess energy by 0.4% and its work function by 0.03 eV (0.7%). ", "lab_check": "The conductance hasn't been checked against measurements. The work functions missed our check, on 24 clean faces of ten elements, in films of 1.5 nm or more, against Derry, Kern and Worth's recommended values (as arXiv:1902.07811 quotes them). On average r²SCAN's were 0.28 eV (5.9%) off, PBEsol's 0.20 eV (4.2%) and RPBE's 0.41 eV (8.7%), mostly too low, where our mark was 5%. Their changes between faces were 38 to 43% off, against a mark of 35%, though about 89% had the right sign.", "results": {"r²SCAN": {"ballistic_conductance_along": {"[011]": {"in_quanta_of_2e2_over_h_per_nm_of_width": 7.41, "per_area_of_the_cross_section_per_fOhm_m2": 0.73, "the_bulk's_per_fOhm_m2": 0.89, "over_the_bulk's": 0.82, "quanta_with_the_chemical_potential_shifted_by_eV": {"-0.2": 6.81, "-0.1": 6.96, "+0.1": 7.53, "+0.2": 7.44}, "conductivity_over_the_bulk's_if_all_states_had_one_lifetime": 0.768}, "[001]": {"in_quanta_of_2e2_over_h_per_nm_of_width": 8.34, "per_area_of_the_cross_section_per_fOhm_m2": 0.821, "the_bulk's_per_fOhm_m2": 0.921, "over_the_bulk's": 0.892, "quanta_with_the_chemical_potential_shifted_by_eV": {"-0.2": 7.86, "-0.1": 7.98, "+0.1": 8.3, "+0.2": 8.01}, "conductivity_over_the_bulk's_if_all_states_had_one_lifetime": 0.768}}, "density_of_states_at_the_chemical_potential_per_eV_and_atom_of_the_conductor": 0.371, "the_bulk's_density_of_states": 0.376, "work_function_eV": 3.81, "excess_energy_eV_per_atom": 0.379, "excess_energy_per_nominal_surface_J_m2": 1.39}, "PBEsol": {"lengths_scaled_by": 0.9993, "ballistic_conductance_along": {"[011]": {"in_quanta_of_2e2_over_h_per_nm_of_width": 7.8, "per_area_of_the_cross_section_per_fOhm_m2": 0.768, "the_bulk's_per_fOhm_m2": 0.89, "over_the_bulk's": 0.864, "quanta_with_the_chemical_potential_shifted_by_eV": {"-0.2": 6.94, "-0.1": 7.38, "+0.1": 7.83, "+0.2": 7.82}, "conductivity_over_the_bulk's_if_all_states_had_one_lifetime": 0.797}, "[001]": {"in_quanta_of_2e2_over_h_per_nm_of_width": 8.68, "per_area_of_the_cross_section_per_fOhm_m2": 0.855, "the_bulk's_per_fOhm_m2": 0.922, "over_the_bulk's": 0.927, "quanta_with_the_chemical_potential_shifted_by_eV": {"-0.2": 7.92, "-0.1": 8.33, "+0.1": 8.53, "+0.2": 8.42}, "conductivity_over_the_bulk's_if_all_states_had_one_lifetime": 0.797}}, "density_of_states_at_the_chemical_potential_per_eV_and_atom_of_the_conductor": 0.399, "the_bulk's_density_of_states": 0.392, "work_function_eV": 3.85, "excess_energy_eV_per_atom": 0.387, "excess_energy_per_nominal_surface_J_m2": 1.43}, "RPBE": {"lengths_scaled_by": 1.0129, "ballistic_conductance_along": {"[011]": {"in_quanta_of_2e2_over_h_per_nm_of_width": 7.94, "per_area_of_the_cross_section_per_fOhm_m2": 0.772, "the_bulk's_per_fOhm_m2": 0.865, "over_the_bulk's": 0.893, "quanta_with_the_chemical_potential_shifted_by_eV": {"-0.2": 7.07, "-0.1": 7.61, "+0.1": 8.08, "+0.2": 8.15}, "conductivity_over_the_bulk's_if_all_states_had_one_lifetime": 0.837}, "[001]": {"in_quanta_of_2e2_over_h_per_nm_of_width": 8.8, "per_area_of_the_cross_section_per_fOhm_m2": 0.856, "the_bulk's_per_fOhm_m2": 0.899, "over_the_bulk's": 0.952, "quanta_with_the_chemical_potential_shifted_by_eV": {"-0.2": 7.95, "-0.1": 8.49, "+0.1": 8.83, "+0.2": 8.71}, "conductivity_over_the_bulk's_if_all_states_had_one_lifetime": 0.837}}, "density_of_states_at_the_chemical_potential_per_eV_and_atom_of_the_conductor": 0.398, "the_bulk's_density_of_states": 0.403, "work_function_eV": 3.76, "excess_energy_eV_per_atom": 0.338, "excess_energy_per_nominal_surface_J_m2": 1.21}, "PBEsol+SOC": {"lengths_scaled_by": 0.9993, "ballistic_conductance_along": {"[011]": {"in_quanta_of_2e2_over_h_per_nm_of_width": 6.71, "per_area_of_the_cross_section_per_fOhm_m2": 0.662, "the_bulk's_per_fOhm_m2": 0.857, "over_the_bulk's": 0.772, "quanta_with_the_chemical_potential_shifted_by_eV": {"-0.2": 6.13, "-0.1": 6.17, "+0.1": 6.31, "+0.2": 6.13}, "conductivity_over_the_bulk's_if_all_states_had_one_lifetime": 0.645}, "[001]": {"in_quanta_of_2e2_over_h_per_nm_of_width": 7.45, "per_area_of_the_cross_section_per_fOhm_m2": 0.734, "the_bulk's_per_fOhm_m2": 0.869, "over_the_bulk's": 0.845, "quanta_with_the_chemical_potential_shifted_by_eV": {"-0.2": 6.96, "-0.1": 6.96, "+0.1": 7.0, "+0.2": 6.9}, "conductivity_over_the_bulk's_if_all_states_had_one_lifetime": 0.645}}, "density_of_states_at_the_chemical_potential_per_eV_and_atom_of_the_conductor": 0.427, "the_bulk's_density_of_states": 0.395}}, "agreement_on_the_conductance_per_area": {"[011]": {"range_across_methods_as_percent_of_their_mean": 15, "it_is": "below the bulk's in every method"}, "[001]": {"range_across_methods_as_percent_of_their_mean": 15, "it_is": "below the bulk's in every method"}}, "inside_the_film": {"about": "In r²SCAN. The shares of the conductance along [011] weigh each state by its projections on the atoms' spheres, which favour d orbitals.", "layers": 5, "spacings_of_the_top_layers_in_the_bulk_and_here_A": [[1.475, 1.316], [1.475, 1.54], [1.475, 1.54]], "percent_of_the_conductance_by_layer_from_the_top": [["Al2", 15.7], ["Pt", 28.8], ["Al2", 11.0], ["Pt", 28.8], ["Al2", 15.7]]}, "structure_in_r²SCAN": {"repeat_A": [[4.172, 0.0, 0.0], [0.0, 4.172, 0.0]], "currents'_directions": {"[011]": [1.0, 0.0, 0.0], "[001]": [0.707, 0.707, 0.0]}, "atoms_A": [["Al", 4.172, 2.086, 7.594], ["Al", 2.086, 0.0, 7.594], ["Pt", 2.086, 2.086, 8.91], ["Al", 2.086, 0.0, 10.45], ["Al", 4.172, 2.086, 10.45], ["Pt", 4.172, 0.0, 11.99], ["Al", 4.172, 2.086, 13.306], ["Al", 2.086, 0.0, 13.306]]}, "run_times": ["r²SCAN relaxation of a bulk crystal, in VASP, 4 runs (1 to 3 atoms): 12 to 54 s each on 16 vCPUs (AMD EPYC, Intel Xeon).", "r²SCAN bands of a bulk crystal, in VASP (3 atoms): 103 s on 32 vCPUs (Intel Xeon).", "PBEsol relaxation of a bulk crystal, in VASP, 4 runs (1 to 3 atoms): 6 to 24 s each on 16 vCPUs (AMD EPYC, Intel Xeon).", "PBEsol bands of a bulk crystal, in VASP (3 atoms): 41 s on 32 vCPUs (AMD EPYC).", "RPBE relaxation of a bulk crystal, in VASP, 4 runs (1 to 3 atoms): 6 to 19 s each on 16 vCPUs (AMD EPYC, Intel Xeon).", "RPBE bands of a bulk crystal, in VASP (3 atoms): 67 s on 32 vCPUs (AMD EPYC).", "PBEsol bands with spin–orbit coupling of a bulk crystal, in VASP (3 atoms): 295 s on 32 vCPUs (Intel Xeon).", "PBEsol relaxation of a film, in VASP, 2 runs (8 atoms): 51 to 208 s each on 16 vCPUs (AMD EPYC).", "r²SCAN relaxation of a film, in VASP (8 atoms): 112 s on 16 vCPUs (AMD EPYC).", "r²SCAN single point of a film, in VASP, 2 runs (8 atoms): 187 to 378 s each on 16 vCPUs (AMD EPYC, Intel Xeon).", "r²SCAN bands of a film, in VASP (8 atoms): 1,330 s on 16 vCPUs (AMD EPYC).", "r²SCAN single point of a bulk crystal, in VASP, 2 runs (1 to 3 atoms): 20 to 68 s each on 16 vCPUs (AMD EPYC, Intel Xeon).", "PBEsol bands of a film, in VASP (8 atoms): 895 s on 16 vCPUs (Intel Xeon).", "PBEsol single point of a bulk crystal, in VASP, 2 runs (1 to 3 atoms): 5 to 23 s each on 16 vCPUs (AMD EPYC, Intel Xeon).", "RPBE bands of a film, in VASP (8 atoms): 609 s on 16 vCPUs (AMD EPYC).", "RPBE single point of a bulk crystal, in VASP, 2 runs (1 to 3 atoms): 37 s each on 16 vCPUs (AMD EPYC).", "PBEsol bands with spin–orbit coupling of a film, in VASP (8 atoms): 2,927 s on 16 vCPUs (Intel Xeon)."]}